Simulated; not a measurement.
{"material": "amorphous Al₀.₉Sc₀.₁O₁.₅ on Ge", "family": "amorphous insulators on silicon, germanium and other cubic channels", "design": {"channel": "Ge", "host": "Al", "guest": "Sc", "share": 0.1, "nitrogen": 0}, "what": "one cell of amorphous Al₀.₉Sc₀.₁O₁.₅", "formula": "Al45Sc5O75", "method": "Quenched from the melt with the learned potential PET-MAD, which also gave the vibrations, and relaxed with its cell in r²SCAN (our DFT code). The gap with vibrations is from one snapshot, so its difference from the gap at rest is noisy. A gap is at Γ. It passes over one filled level for every 20 anions, and up to as many empty ones that are spread over fewer than ten atoms. Our DFT code is version 0.2.0, and VASP is version 6.6.1, in our patched build r10. PET-MAD gives forces in two ways, as the gradient of its energy and by a quicker direct prediction, which needn't agree with it. This cell was quenched with the gradient, and the glasses in the method's own check against measurements with the direct forces. The optical permittivity is from r²SCAN in VASP.", "check_against_measurements": {"summary": "This method failed its check, against internal photoemission from one group on 12 channels and photoemission from seven groups on silicon. Between channels, a change in the insulator's conduction edge over the channel's valence edge was 0.68 eV off (root mean square), where 0.5 was allowed and predicting no change gives 0.70. A change of insulator was 0.69 eV off for electrons, against 0.64, and 0.87 for holes, against 0.92. Without silica, both were about twice as far off as predicting no change. Against internal photoemission, the conduction edges of insulators other than silica lay 0.5 eV too low on silicon, on average, and 0.5 eV too high on germanium. Barriers for holes were 0.7 eV too high on average, and Al₂O₃'s and HfO₂'s on silicon 0.9 to 2.3 eV too high. Nine of the alloy channels weren't compared, SiGe among them. The channel's gap, which the barrier for electrons subtracts, is unchecked, as are the density, the permittivity and the bonds.", "properties": {}}, "caveats": ["By our own rule, a cell is partly crystallised if its cations' strongest Bragg peak is over half a perfect crystal's. Glassy ones have 0.15 to 0.4 of it, and some lie between.", "The hybrid's gaps of these glasses can miss those of real films by about 2 eV either way. Silica's is 9.9 eV against a measured 8.9 (Afanas'ev and Stesmans, 2000)."], "quench_ps": 14.4, "partly_crystallised": false, "density_g_cm3": 3.249, "optical_permittivity_zz": 2.94, "gap_ev": {"r2scan": 4.631, "hse06": 5.694, "dielectric_dependent_pbe0": 7.345, "dielectric_dependent_pbe0_with_vibrations": 7.161}, "cations": {"Al": {"anions_around": 4.622, "median_bond_angstrom": 1.815}, "Sc": {"anions_around": 6.6, "median_bond_angstrom": 2.123}}, "largest_force_left_ev_angstrom": 0.013, "structure_from_learned_potential": {"lattice_angstrom": [[11.055, 0.0, 0.0], [0.0, 11.055, 0.0], [0.0, 0.0, 11.055]], "sites_fractional": [["Al", 0.1619, 0.3973, 0.6277], ["O", 0.5364, 0.3837, 0.9723], ["O", 0.6839, 0.1444, 0.5639], ["O", 0.3141, 0.8925, 0.8051], ["Al", 0.29, 0.7351, 0.8796], ["O", 0.8495, 0.3299, 0.4002], ["O", 0.731, 0.382, 0.6141], ["Al", 0.7767, 0.1815, 0.9829], ["O", 0.1399, 0.751, 0.8], ["Sc", 0.8452, 0.9118, 0.1149], ["Al", 0.9025, 0.9562, 0.6668], ["O", 0.0088, 0.6456, 0.6213], ["O", 0.3972, 0.0332, 0.1093], ["Al", 0.3547, 0.9281, 0.2242], ["O", 0.5805, 0.5114, 0.7601], ["Al", 0.9591, 0.7174, 0.4882], ["O", 0.4636, 0.5742, 0.5446], ["O", 0.8404, 0.6514, 0.4063], ["O", 0.3758, 0.1551, 0.9286], ["O", 0.0225, 0.949, 0.7735], ["O", 0.8568, 0.7707, 0.98], ["Al", 0.3877, 0.3788, 0.0227], ["O", 0.994, 0.4924, 0.3436], ["Sc", 0.6691, 0.458, 0.0884], ["O", 0.2122, 0.5352, 0.5487], ["Al", 0.0632, 0.615, 0.2674], ["O", 0.679, 0.2325, 0.3008], ["O", 0.6022, 0.6897, 0.3414], ["Al", 0.8978, 0.4308, 0.9516], ["O", 0.4772, 0.8247, 0.2062], ["Al", 0.7253, 0.6722, 0.2346], ["Al", 0.6436, 0.1163, 0.1939], ["O", 0.4402, 0.0403, 0.6097], ["Al", 0.6857, 0.0408, 0.4414], ["Al", 0.4809, 0.6297, 0.6959], ["O", 0.2338, 0.8283, 0.1843], ["Al", 0.1803, 0.6497, 0.6678], ["Al", 0.5969, 0.592, 0.4588], ["O", 0.6691, 0.4657, 0.4063], ["O", 0.3353, 0.6389, 0.7547], ["Al", 0.6653, 0.8095, 0.6157], ["Al", 0.9629, 0.9853, 0.4038], ["Al", 0.2785, 0.4083, 0.2336], ["O", 0.8173, 0.0061, 0.9383], ["O", 0.0056, 0.703, 0.1527], ["Al", 0.1072, 0.9189, 0.166], ["O", 0.6348, 0.6545, 0.098], ["Al", 0.1571, 0.1603, 0.3177], ["O", 0.1258, 0.5039, 0.7519], ["Al", 0.5894, 0.357, 0.8266], ["O", 0.3131, 0.9211, 0.3916], ["O", 0.1303, 0.2523, 0.7443], ["O", 0.815, 0.6308, 0.7606], ["O", 0.5185, 0.2715, 0.4918], ["Sc", 0.8351, 0.2593, 0.7081], ["O", 0.9906, 0.5813, 0.9187], ["Al", 0.5365, 0.174, 0.6169], ["O", 0.0561, 0.31, 0.5401], ["Al", 0.1528, 0.5002, 0.9173], ["O", 0.5162, 0.7949, 0.6763], ["O", 0.0568, 0.3804, 0.9758], ["O", 0.9807, 0.933, 0.2567], ["Al", 0.6892, 0.9192, 0.8783], ["O", 0.6139, 0.9325, 0.0351], ["Al", 0.3649, 0.2949, 0.4586], ["O", 0.1368, 0.1182, 0.9616], ["Al", 0.1732, 0.8936, 0.7189], ["Al", 0.8444, 0.1975, 0.2866], ["O", 0.8038, 0.1011, 0.1522], ["O", 0.3011, 0.2825, 0.1233], ["O", 0.1803, 0.3212, 0.3333], ["O", 0.3753, 0.4244, 0.3673], ["O", 0.2994, 0.3159, 0.604], ["O", 0.7588, 0.8994, 0.7146], ["O", 0.328, 0.676, 0.3606], ["O", 0.8132, 0.3274, 0.0493], ["O", 0.9297, 0.1115, 0.6347], ["O", 0.5905, 0.0165, 0.3085], ["O", 0.7591, 0.517, 0.95], ["O", 0.4045, 0.7446, 0.9927], ["O", 0.0357, 0.9047, 0.0221], ["Sc", 0.3195, 0.2511, 0.7858], ["Al", 0.3364, 0.5513, 0.4528], ["O", 0.2018, 0.0397, 0.6347], ["Al", 0.6784, 0.3133, 0.4562], ["Al", 0.7571, 0.6696, 0.9109], ["Al", 0.0826, 0.1543, 0.5999], ["O", 0.2034, 0.6386, 0.9876], ["O", 0.2866, 0.3959, 0.8983], ["O", 0.675, 0.6512, 0.5861], ["Al", 0.5037, 0.0598, 0.9837], ["Al", 0.9927, 0.0232, 0.9144], ["O", 0.089, 0.0762, 0.4443], ["O", 0.9357, 0.8784, 0.5264], ["O", 0.3093, 0.1539, 0.4088], ["O", 0.742, 0.8313, 0.2346], ["O", 0.0015, 0.2143, 0.2774], ["O", 0.5531, 0.0036, 0.8313], ["O", 0.1907, 0.06, 0.1946], ["O", 0.9051, 0.4121, 0.7822], ["O", 0.6121, 0.1634, 0.0455], ["Al", 0.2325, 0.7832, 0.4237], ["Al", 0.0231, 0.3415, 0.3812], ["O", 0.8316, 0.0698, 0.3915], ["O", 0.6339, 0.7654, 0.8867], ["Al", 0.0711, 0.2472, 0.8944], ["O", 0.0852, 0.7277, 0.3871], ["Al", 0.8307, 0.4935, 0.3605], ["O", 0.3951, 0.4905, 0.1348], ["Al", 0.5991, 0.8498, 0.3152], ["Al", 0.9645, 0.5658, 0.7554], ["Al", 0.7209, 0.5285, 0.6816], ["Al", 0.4504, 0.9298, 0.7342], ["O", 0.2136, 0.7957, 0.585], ["O", 0.6523, 0.8883, 0.4781], ["O", 0.4956, 0.2622, 0.7401], ["O", 0.7865, 0.5272, 0.2113], ["O", 0.7124, 0.2517, 0.8383], ["Al", 0.2724, 0.1323, 0.0611], ["O", 0.1914, 0.5415, 0.215], ["Al", 0.55, 0.7819, 0.0443], ["O", 0.9297, 0.1782, 0.8851], ["Al", 0.0144, 0.7236, 0.9973], ["Al", 0.3073, 0.0315, 0.5092], ["Sc", 0.3236, 0.6612, 0.1497]]}, "structure_after_r2scan": {"lattice_angstrom": [[11.343, -0.295, 0.137], [-0.295, 10.986, -0.175], [0.137, -0.175, 10.835]], "sites_fractional": [["Al", 0.1653, 0.3992, 0.6278], ["O", 0.5417, 0.3756, 0.9621], ["O", 0.6771, 0.1611, 0.546], ["O", 0.3098, 0.9046, 0.8054], ["Al", 0.2883, 0.7466, 0.8845], ["O", 0.8443, 0.3277, 0.4012], ["O", 0.7055, 0.3919, 0.6809], ["Al", 0.7953, 0.1682, 0.9798], ["O", 0.1326, 0.763, 0.8305], ["Sc", 0.8515, 0.9028, 0.1199], ["Al", 0.9021, 0.9593, 0.6691], ["O", 0.0108, 0.6478, 0.6335], ["O", 0.4, 0.0407, 0.114], ["Al", 0.3621, 0.9276, 0.2245], ["O", 0.5625, 0.5453, 0.7788], ["Al", 0.9642, 0.7159, 0.4976], ["O", 0.4628, 0.5758, 0.5484], ["O", 0.8495, 0.6384, 0.4253], ["O", 0.3808, 0.1566, 0.9263], ["O", 0.021, 0.9493, 0.7695], ["O", 0.8566, 0.7536, 0.0019], ["Al", 0.3932, 0.3776, 0.0109], ["O", 0.9856, 0.4875, 0.3129], ["Sc", 0.6785, 0.3903, 0.0876], ["O", 0.2115, 0.5391, 0.5457], ["Al", 0.0708, 0.6167, 0.2577], ["O", 0.684, 0.2254, 0.2803], ["O", 0.5938, 0.674, 0.3395], ["Al", 0.9079, 0.4314, 0.9604], ["O", 0.4782, 0.8206, 0.2057], ["Al", 0.6992, 0.6576, 0.2153], ["Al", 0.6472, 0.0861, 0.1756], ["O", 0.4351, 0.0444, 0.6061], ["Al", 0.6867, 0.0351, 0.4392], ["Al", 0.4673, 0.6391, 0.7033], ["O", 0.2436, 0.8298, 0.1775], ["Al", 0.1749, 0.6511, 0.6715], ["Al", 0.5991, 0.5862, 0.4664], ["O", 0.6743, 0.4573, 0.4346], ["O", 0.3213, 0.6554, 0.7482], ["Al", 0.658, 0.8156, 0.6198], ["Al", 0.9583, 0.9844, 0.4049], ["Al", 0.2792, 0.4115, 0.2265], ["O", 0.8225, 0.9967, 0.935], ["O", 0.0425, 0.7197, 0.1421], ["Al", 0.1058, 0.8934, 0.1666], ["O", 0.6287, 0.6598, 0.0746], ["Al", 0.1508, 0.1599, 0.3116], ["O", 0.1273, 0.507, 0.7534], ["Al", 0.6073, 0.3478, 0.8142], ["O", 0.3099, 0.9248, 0.3922], ["O", 0.13, 0.2581, 0.7389], ["O", 0.8142, 0.6271, 0.7799], ["O", 0.5115, 0.268, 0.473], ["Sc", 0.8326, 0.2648, 0.7055], ["O", 0.9953, 0.5799, 0.9257], ["Al", 0.5306, 0.1804, 0.6028], ["O", 0.0555, 0.316, 0.5353], ["Al", 0.1636, 0.4967, 0.9155], ["O", 0.5114, 0.8027, 0.681], ["O", 0.0638, 0.3835, 0.9822], ["O", 0.9795, 0.9232, 0.2585], ["Al", 0.6894, 0.9314, 0.8724], ["O", 0.612, 0.9544, 0.0484], ["Al", 0.3633, 0.3005, 0.4512], ["O", 0.1477, 0.1207, 0.9486], ["Al", 0.1701, 0.9026, 0.7272], ["Al", 0.8449, 0.1913, 0.2811], ["O", 0.8073, 0.0892, 0.1463], ["O", 0.3047, 0.2826, 0.1181], ["O", 0.1762, 0.324, 0.3241], ["O", 0.3743, 0.43, 0.3619], ["O", 0.3013, 0.3234, 0.601], ["O", 0.754, 0.9136, 0.7091], ["O", 0.3315, 0.6859, 0.3689], ["O", 0.8342, 0.314, 0.0564], ["O", 0.9272, 0.1146, 0.636], ["O", 0.5946, 0.0076, 0.3088], ["O", 0.7627, 0.4979, 0.9639], ["O", 0.4106, 0.7655, 0.9824], ["O", 0.0322, 0.909, 0.0207], ["Sc", 0.3166, 0.2393, 0.7768], ["Al", 0.3391, 0.5582, 0.453], ["O", 0.201, 0.0518, 0.638], ["Al", 0.6685, 0.2984, 0.4298], ["Al", 0.7395, 0.6586, 0.9383], ["Al", 0.079, 0.1603, 0.5982], ["O", 0.2296, 0.6268, 0.9842], ["O", 0.2877, 0.3872, 0.8903], ["O", 0.6755, 0.6609, 0.5906], ["Al", 0.5041, 0.0765, 0.9833], ["Al", 0.0003, 0.0243, 0.9164], ["O", 0.0836, 0.0786, 0.4441], ["O", 0.9347, 0.877, 0.5277], ["O", 0.2996, 0.1587, 0.4038], ["O", 0.735, 0.818, 0.2332], ["O", 0.998, 0.2098, 0.2754], ["O", 0.5537, 0.0068, 0.8345], ["O", 0.1821, 0.0559, 0.1865], ["O", 0.9173, 0.4028, 0.7895], ["O", 0.6211, 0.1782, 0.0492], ["Al", 0.2311, 0.7843, 0.4298], ["Al", 0.0233, 0.3458, 0.3724], ["O", 0.8303, 0.0638, 0.3892], ["O", 0.6469, 0.779, 0.891], ["Al", 0.0792, 0.2502, 0.8959], ["O", 0.0874, 0.7246, 0.3888], ["Al", 0.8282, 0.4914, 0.3599], ["O", 0.3953, 0.4937, 0.1257], ["Al", 0.5955, 0.8386, 0.318], ["Al", 0.9581, 0.5619, 0.7632], ["Al", 0.7002, 0.5509, 0.7014], ["Al", 0.4466, 0.9384, 0.7348], ["O", 0.2018, 0.801, 0.5937], ["O", 0.6458, 0.8851, 0.479], ["O", 0.4955, 0.2616, 0.7346], ["O", 0.7568, 0.5142, 0.2169], ["O", 0.7208, 0.2301, 0.8427], ["Al", 0.2735, 0.1285, 0.06], ["O", 0.1984, 0.545, 0.2169], ["Al", 0.5522, 0.7948, 0.0382], ["O", 0.9417, 0.1728, 0.895], ["Al", 0.0141, 0.734, 0.9816], ["Al", 0.3022, 0.0405, 0.5079], ["Sc", 0.3311, 0.6624, 0.1416]]}, "run_times": ["r²SCAN and HSE06 on the channel's crystal in our DFT code (8 atoms): 44 s on 16 vCPUs (Intel Xeon).", "melt and quench of the insulator on the channel with PET-MAD, 10 runs (254 atoms): 1,307 to 1,928 s each on 16 vCPUs (AMD EPYC).", "r²SCAN relaxation of the stack in our DFT code, 10 runs (254 atoms): 185 to 404 s each on 16 vCPUs (AMD EPYC, Intel Xeon).", "melt, quench and vibrations of the glass with PET-MAD, on its energy's gradient, 6 runs (125 atoms): 2,994 to 4,761 s each on 4 vCPUs (AMD EPYC, Intel Xeon).", "r²SCAN relaxation of the glass in our DFT code, 6 runs (125 atoms): 98 to 219 s each on 16 vCPUs (AMD EPYC).", "levels of the glass in our DFT code, once with HSE06 and twice with dielectric-dependent PBE0, 6 runs (125 atoms): 138 to 210 s each on 16 vCPUs (AMD EPYC)."]}